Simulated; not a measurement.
{"formula": "Ce2AcNpO8", "space_group": "Pmmm", "property": "refractive index and optical absorption", "method": {"name": "r²SCAN by independent particles, moved to HSE06's gap, without excitons, local fields, phonons or spin–orbit coupling", "program": "dft", "known_error": "We have no test on magnets, and in our tests on 54 other crystals with direct gaps over 1.2 eV, it missed the refractive index measured below the gap by 3% on average."}, "notes": ["Spin–orbit coupling, which is left out, splits a partly filled f shell, and may change the gap and this spectrum markedly.", "The onsets share the error of HSE06's gap. We have no test on such magnets, and in our tests on four magnetic dioxides of actinides HSE06 missed the measured gap by 0.3 eV on average.", "The remaining notes are on the crystal's structure and ground state.", "A partly filled 5f shell has several states in r²SCAN, and a calculation can end in one that is up to 0.1 eV per atom above the lowest, with another gap and another ranking of the magnetic orders.", "The ground state's moments on neptunium are the spins alone, without the orbital moments that spin–orbit coupling brings. The real moments on neptunium, and their order, may be quite different, or they may vanish.", "r²SCAN puts the filled 5f levels of neptunium too high and the empty ones too low, so the real gap may be much wider than r²SCAN's, as it was by 1.5 to 2 eV in our tests of three dioxides.", "With spin–orbit coupling a gap in r²SCAN is usually too narrow, so it needn't be nearer the real one than the gap without.", "r²SCAN can choose the wrong magnetic order, or give one to a crystal that really has none."], "caution": "Some of these results are doubtful; see the notes after them.", "structure": {"cell": {"a": 4.039, "b": 5.513, "c": 7.585}, "sites": [["Ce", "2q", 0, 0, 0.2567], ["Ac", "1f", 0.5, 0.5, 0], ["Np", "1h", 0.5, 0.5, 0.5], ["O", "2m", 0, 0.2287, 0], ["O", "2n", 0, 0.2602, 0.5], ["O", "4v", 0.5, 0.2478, 0.2808]], "relaxed_in": "r²SCAN", "starting_structure": "a calculated one from the Alexandria database"}, "values": {"refractive_index_at_long_wavelengths": 2.28, "electronic_permittivity": 5.19, "refractive_index_at_589_nm": 2.38, "refractive_index_at_589_nm_by_polarisation": {"along a": 2.27, "along b": 2.39, "along c": 2.48}, "birefringence_at_long_wavelengths": 0.196, "birefringence_at_589_nm": 0.215, "abbe_number": 14, "onset_of_direct_absorption_at_1_per_μm_eV": 2.92, "onset_above_band_gap_eV": 0.09, "onset_of_direct_absorption_at_10_per_μm_eV": 3.12, "direct_absorption_at_589_nm_per_μm": 0, "efficiency_of_an_ideal_solar_cell_0.5_μm_thick_by_direct_absorption_percent": 5.3}, "ground_state": {"method": "r²SCAN", "program": "dft", "energy_above_hull_meV_per_atom": 51, "magnetic_order": "antiferromagnetic"}, "notes_on_the_results": {"notes": ["Every transition is moved up by 1.97 eV, which makes the least direct gap 2.85 eV, as in HSE06. The band gap in HSE06 is 2.83 eV, and without phonons nothing is absorbed between the two.", "The transition across r²SCAN's least direct gap is forbidden or nearly so: its Kane energy 2|p|²/m is under 0.01 eV. The first transition at that point whose mean Kane energy is 1 eV or more lies 2.84 eV higher.", "The polarisations' onsets lie close together: their spread, from where one reaches 1 per μm to where all do, is 0.07 eV.", "Up to 10 eV, the mean ε₂, smoothed by 0.1 eV, has peaks of 1.6 at 3.2 eV, 5.7 at 4.6 eV and 2.9 at 9.3 eV.", "Sunlight (AM1.5G) offers 2.9 mA/cm² above the band gap of 2.83 eV, of which a film 500 nm thick on a mirror, with no reflection at its front, absorbs 2.3. With only the radiative loss of a perfect absorber with that gap, a film's efficiency would be 5.3%. That is as uncertain as the absorption near the edge.", "The shift exceeds the gap that it corrects, so the strength of the absorption near the edge is uncertain. Where that absorption is strong, the index is uncertain too, even at long wavelengths. In a magnet one shift for all transitions is crude, and those within an ion's own shell, which colour many such crystals, are missing. With Np, spin–orbit coupling could lower the edge by anything from almost nothing to about 1.2 eV, and no value from this spectrum is corrected for that. If p, d or f levels of Np form a band edge, spin–orbit coupling mixes them, which can brighten a weak or forbidden transition, though not one that parity forbids. r²SCAN misplaces the f levels of Ce and Np, so the transitions from or to them are unreliable.", "The remaining notes are on the crystal's structure and ground state.", "The crystal's relaxation began in space group P2/m with 12 atoms in the primitive cell, and ended within 0.03 Å of the higher symmetry of space group Pmmm."]}, "run_times": {"this_property": ["HSE06 single point with band energies, 2 runs (24 atoms, 16 k-points, bands at 3 k-points, spin-polarised): 3.9 to 5.1 min each on 32 vCPUs (Intel Xeon).", "PBEsol+U single point, 2 runs (24 atoms, 9 k-points, spin-polarised): 32 to 36 s each on 4 vCPUs (Intel Xeon).", "PBEsol+U search for the lowest filling of the orbitals (24 atoms, 9 k-points, spin-polarised, light settings): 1.7 min on 4 vCPUs (Intel Xeon).", "r²SCAN single point with independent-particle optics, 2 runs (24 atoms, 128 k-points, spin-polarised): 70 s (1 k-point for the optics, 127 empty bands) and 65 min (169 empty bands, k·p interpolation between the k-points) on 16 vCPUs (Intel Xeon).", "Together these used 23 vCPU-hours."]}}